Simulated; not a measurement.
{"series": "interstitial H beside site 253 in a stack of orthorhombic Hf₀.₅Zr₀.₅O₂(100) on amorphous Al₂O₃, and in stacks of the same bonding, by the share of Zr among Hf and Zr", "what_changes": "the share of Zr among Hf and Zr", "about": "These values are gathered from the members' own records, and the series may have further members that aren't given here. A pair of members is compared in the methods that have both. The methods disagree on it if two put it in opposite orders, each by more than any stated margin, and it's otherwise too close to tell if one is within that margin. Signs are counted likewise. A percentage is null where the mean size is within the margin. Agreement between methods doesn't show that they're right.", "quantities": [{"quantity": "the formation energy of charge +1, in eV, with atoms exchanged with their elements and the Fermi level at the valence edge that each member names", "methods_and_checks": ["Plane-wave PAW DFT, with waves that fade out about a cutoff of 510 eV and end at 561, the one k-point (¼, ¼, ¼) and 0.01 eV of Gaussian smearing. The meta-GGA r²SCAN and the screened hybrid HSE06 each relaxed all the atoms, at a fixed lattice. Each cell is a periodic stack of 200 to 350 atoms or so, and a charge's images are corrected for in a model of layered dielectrics. Each charge has the lowest form that a search found near that site with the charge kept at the defect. Where a level lies outside the stack's gap, one of its charges is only metastable, and may lie several eV over a form that gives its carrier to the bands. A layer's band edges are calculated apart, in the same functional on a k-mesh, and lined up by the potential at its inner atoms. They are the bulk material's, and lack a thin layer's confinement, though a monolayer's are those of the lone sheet. A crystal's have r²SCAN's shift from spin–orbit coupling, which nothing else has, and a glass's lie in the tails of its bands. Against 10 measured levels of dangling bonds at Si and SiC under SiO₂, HSE06 was 0.58 eV off on average (28% of the gap). That failed our check, as it did no better between like cases than predicting no change. On Si its +1/0 levels were on average 0.31 eV too low (28%), and its 0/−1 levels 0.13 eV too high (12%). On SiC those of a C adatom over a second-layer C, which may not be the measured centre, were 2.01 eV too high (62%). Against 46 measured levels of main-group defects in bulk crystals, placed in the middle of such stacks' channels, HSE06 gave a value for 43, and was 0.13 eV off on average (7% of the gap). That missed our marks, but beat predicting no change between like cases. Against 24 measured levels of transition metals placed likewise, HSE06 was 0.18 eV off on average (13% of the gap). That passed our check. Against 9 measured levels in insulators, which are less surely assigned, HSE06 gave a value for 7, and was 0.54 eV off on average (8% of the insulator's calculated gap), mostly too low. That missed our marks, but beat predicting no change between like cases. Against 36 measured valence offsets at insulators, HSE06 was 0.73 eV off on average (36% of their size), mostly too low. That missed our marks, but beat predicting no change between like cases. HSE06's isotropic hyperfine couplings were a median of 22% from 9 measured ones. That missed our marks, but beat predicting no change between like cases."], "members": [{"member": "0%: interstitial H, 1.4 Å into the amorphous Al₂O₃ from interface 1, orthorhombic HfO₂(100) under amorphous Al₂O₃ (started beside O253), from the valence edge of orthorhombic HfO₂", "HSE06": -3.22, "HISS": -3.87, "r²SCAN": -2.35}, {"member": "50%: interstitial H, 1.4 Å into the amorphous Al₂O₃ from interface 1, orthorhombic Hf₀.₅Zr₀.₅O₂(100) under amorphous Al₂O₃ (started beside O253), from the valence edge of orthorhombic Hf₀.₅Zr₀.₅O₂", "HSE06": -3.25, "HISS": -3.9, "r²SCAN": -2.39}], "agreement": {"margin": 0.05, "all methods": {"on_each_member's_sign": {"agree": 2, "disagree": 0}, "on_each_pair's_order": {"agree": 0, "disagree": 0, "too_close_to_tell": 1}}, "HISS against HSE06": {"on_each_member's_sign": {"agree": 2, "disagree": 0}, "on_each_pair's_order": {"agree": 0, "disagree": 0, "too_close_to_tell": 1}, "mean_difference": -0.65, "mean_absolute_difference_as_percent_of_the_mean_size": 20.1, "mean_absolute_difference_in_changes_between_members_as_percent_of_their_mean_size": null}, "r²SCAN against HSE06": {"on_each_member's_sign": {"agree": 2, "disagree": 0}, "on_each_pair's_order": {"agree": 0, "disagree": 0, "too_close_to_tell": 1}, "mean_difference": 0.865, "mean_absolute_difference_as_percent_of_the_mean_size": 26.7, "mean_absolute_difference_in_changes_between_members_as_percent_of_their_mean_size": null}}}, {"quantity": "the formation energy of charge −1, in eV, with atoms exchanged with their elements and the Fermi level at the valence edge that each member names", "methods_and_checks": ["Plane-wave PAW DFT, with waves that fade out about a cutoff of 510 eV and end at 561, the one k-point (¼, ¼, ¼) and 0.01 eV of Gaussian smearing. The meta-GGA r²SCAN and the screened hybrid HSE06 each relaxed all the atoms, at a fixed lattice. Each cell is a periodic stack of 200 to 350 atoms or so, and a charge's images are corrected for in a model of layered dielectrics. Each charge has the lowest form that a search found near that site with the charge kept at the defect. Where a level lies outside the stack's gap, one of its charges is only metastable, and may lie several eV over a form that gives its carrier to the bands. A layer's band edges are calculated apart, in the same functional on a k-mesh, and lined up by the potential at its inner atoms. They are the bulk material's, and lack a thin layer's confinement, though a monolayer's are those of the lone sheet. A crystal's have r²SCAN's shift from spin–orbit coupling, which nothing else has, and a glass's lie in the tails of its bands. Against 10 measured levels of dangling bonds at Si and SiC under SiO₂, HSE06 was 0.58 eV off on average (28% of the gap). That failed our check, as it did no better between like cases than predicting no change. On Si its +1/0 levels were on average 0.31 eV too low (28%), and its 0/−1 levels 0.13 eV too high (12%). On SiC those of a C adatom over a second-layer C, which may not be the measured centre, were 2.01 eV too high (62%). Against 46 measured levels of main-group defects in bulk crystals, placed in the middle of such stacks' channels, HSE06 gave a value for 43, and was 0.13 eV off on average (7% of the gap). That missed our marks, but beat predicting no change between like cases. Against 24 measured levels of transition metals placed likewise, HSE06 was 0.18 eV off on average (13% of the gap). That passed our check. Against 9 measured levels in insulators, which are less surely assigned, HSE06 gave a value for 7, and was 0.54 eV off on average (8% of the insulator's calculated gap), mostly too low. That missed our marks, but beat predicting no change between like cases. Against 36 measured valence offsets at insulators, HSE06 was 0.73 eV off on average (36% of their size), mostly too low. That missed our marks, but beat predicting no change between like cases. HSE06's isotropic hyperfine couplings were a median of 22% from 9 measured ones. That missed our marks, but beat predicting no change between like cases."], "members": [{"member": "0%: interstitial H, 3.0 Å into the amorphous Al₂O₃ from interface 1, orthorhombic HfO₂(100) under amorphous Al₂O₃ (started beside O253), from the valence edge of orthorhombic HfO₂", "HSE06": 5.01, "HISS": 5.67, "r²SCAN": 4.17}, {"member": "50%: interstitial H, 3.0 Å into the amorphous Al₂O₃ from interface 1, orthorhombic Hf₀.₅Zr₀.₅O₂(100) under amorphous Al₂O₃ (started beside O253), from the valence edge of orthorhombic Hf₀.₅Zr₀.₅O₂", "HSE06": 5.03, "HISS": 5.72, "r²SCAN": 4.23}], "agreement": {"margin": 0.05, "all methods": {"on_each_member's_sign": {"agree": 2, "disagree": 0}, "on_each_pair's_order": {"agree": 0, "disagree": 0, "too_close_to_tell": 1}}, "HISS against HSE06": {"on_each_member's_sign": {"agree": 2, "disagree": 0}, "on_each_pair's_order": {"agree": 0, "disagree": 0, "too_close_to_tell": 1}, "mean_difference": 0.675, "mean_absolute_difference_as_percent_of_the_mean_size": 13.4, "mean_absolute_difference_in_changes_between_members_as_percent_of_their_mean_size": null}, "r²SCAN against HSE06": {"on_each_member's_sign": {"agree": 2, "disagree": 0}, "on_each_pair's_order": {"agree": 0, "disagree": 0, "too_close_to_tell": 1}, "mean_difference": -0.82, "mean_absolute_difference_as_percent_of_the_mean_size": 16.3, "mean_absolute_difference_in_changes_between_members_as_percent_of_their_mean_size": null}}}, {"quantity": "the formation energy of charge 0, in eV, with atoms exchanged with their elements", "methods_and_checks": ["Plane-wave PAW DFT, with waves that fade out about a cutoff of 510 eV and end at 561, the one k-point (¼, ¼, ¼) and 0.01 eV of Gaussian smearing. The meta-GGA r²SCAN and the screened hybrid HSE06 each relaxed all the atoms, at a fixed lattice. Each cell is a periodic stack of 200 to 350 atoms or so, and a charge's images are corrected for in a model of layered dielectrics. Each charge has the lowest form that a search found near that site with the charge kept at the defect. Where a level lies outside the stack's gap, one of its charges is only metastable, and may lie several eV over a form that gives its carrier to the bands. A layer's band edges are calculated apart, in the same functional on a k-mesh, and lined up by the potential at its inner atoms. They are the bulk material's, and lack a thin layer's confinement, though a monolayer's are those of the lone sheet. A crystal's have r²SCAN's shift from spin–orbit coupling, which nothing else has, and a glass's lie in the tails of its bands. Against 10 measured levels of dangling bonds at Si and SiC under SiO₂, HSE06 was 0.58 eV off on average (28% of the gap). That failed our check, as it did no better between like cases than predicting no change. On Si its +1/0 levels were on average 0.31 eV too low (28%), and its 0/−1 levels 0.13 eV too high (12%). On SiC those of a C adatom over a second-layer C, which may not be the measured centre, were 2.01 eV too high (62%). Against 46 measured levels of main-group defects in bulk crystals, placed in the middle of such stacks' channels, HSE06 gave a value for 43, and was 0.13 eV off on average (7% of the gap). That missed our marks, but beat predicting no change between like cases. Against 24 measured levels of transition metals placed likewise, HSE06 was 0.18 eV off on average (13% of the gap). That passed our check. Against 9 measured levels in insulators, which are less surely assigned, HSE06 gave a value for 7, and was 0.54 eV off on average (8% of the insulator's calculated gap), mostly too low. That missed our marks, but beat predicting no change between like cases. Against 36 measured valence offsets at insulators, HSE06 was 0.73 eV off on average (36% of their size), mostly too low. That missed our marks, but beat predicting no change between like cases. HSE06's isotropic hyperfine couplings were a median of 22% from 9 measured ones. That missed our marks, but beat predicting no change between like cases."], "members": [{"member": "0%: interstitial H, 3.5 Å into the amorphous Al₂O₃ from interface 1, orthorhombic HfO₂(100) under amorphous Al₂O₃ (started beside O253), from the valence edge of orthorhombic HfO₂", "HSE06": 2.55, "HISS": 2.62, "r²SCAN": 2.47}, {"member": "50%: interstitial H, 3.5 Å into the amorphous Al₂O₃ from interface 1, orthorhombic Hf₀.₅Zr₀.₅O₂(100) under amorphous Al₂O₃ (started beside O253), from the valence edge of orthorhombic Hf₀.₅Zr₀.₅O₂", "HSE06": 2.53, "HISS": 2.61, "r²SCAN": 2.4}], "agreement": {"margin": 0.05, "all methods": {"on_each_member's_sign": {"agree": 2, "disagree": 0}, "on_each_pair's_order": {"agree": 0, "disagree": 0, "too_close_to_tell": 1}}, "HISS against HSE06": {"on_each_member's_sign": {"agree": 2, "disagree": 0}, "on_each_pair's_order": {"agree": 0, "disagree": 0, "too_close_to_tell": 1}, "mean_difference": 0.075, "mean_absolute_difference_as_percent_of_the_mean_size": 3.0, "mean_absolute_difference_in_changes_between_members_as_percent_of_their_mean_size": null}, "r²SCAN against HSE06": {"on_each_member's_sign": {"agree": 2, "disagree": 0}, "on_each_pair's_order": {"agree": 0, "disagree": 0, "too_close_to_tell": 1}, "mean_difference": -0.105, "mean_absolute_difference_as_percent_of_the_mean_size": 4.1, "mean_absolute_difference_in_changes_between_members_as_percent_of_their_mean_size": null}}}, {"quantity": "the level +1/0, in eV over the valence edge that each member names", "methods_and_checks": ["Plane-wave PAW DFT, with waves that fade out about a cutoff of 510 eV and end at 561, the one k-point (¼, ¼, ¼) and 0.01 eV of Gaussian smearing. The meta-GGA r²SCAN and the screened hybrid HSE06 each relaxed all the atoms, at a fixed lattice. Each cell is a periodic stack of 200 to 350 atoms or so, and a charge's images are corrected for in a model of layered dielectrics. Each charge has the lowest form that a search found near that site with the charge kept at the defect. Where a level lies outside the stack's gap, one of its charges is only metastable, and may lie several eV over a form that gives its carrier to the bands. A layer's band edges are calculated apart, in the same functional on a k-mesh, and lined up by the potential at its inner atoms. They are the bulk material's, and lack a thin layer's confinement, though a monolayer's are those of the lone sheet. A crystal's have r²SCAN's shift from spin–orbit coupling, which nothing else has, and a glass's lie in the tails of its bands. Against 10 measured levels of dangling bonds at Si and SiC under SiO₂, HSE06 was 0.58 eV off on average (28% of the gap). That failed our check, as it did no better between like cases than predicting no change. On Si its +1/0 levels were on average 0.31 eV too low (28%), and its 0/−1 levels 0.13 eV too high (12%). On SiC those of a C adatom over a second-layer C, which may not be the measured centre, were 2.01 eV too high (62%). Against 46 measured levels of main-group defects in bulk crystals, placed in the middle of such stacks' channels, HSE06 gave a value for 43, and was 0.13 eV off on average (7% of the gap). That missed our marks, but beat predicting no change between like cases. Against 24 measured levels of transition metals placed likewise, HSE06 was 0.18 eV off on average (13% of the gap). That passed our check. Against 9 measured levels in insulators, which are less surely assigned, HSE06 gave a value for 7, and was 0.54 eV off on average (8% of the insulator's calculated gap), mostly too low. That missed our marks, but beat predicting no change between like cases. Against 36 measured valence offsets at insulators, HSE06 was 0.73 eV off on average (36% of their size), mostly too low. That missed our marks, but beat predicting no change between like cases. HSE06's isotropic hyperfine couplings were a median of 22% from 9 measured ones. That missed our marks, but beat predicting no change between like cases."], "members": [{"member": "0%: interstitial H, in charge +1, 1.4 Å into the amorphous Al₂O₃ from interface 1, orthorhombic HfO₂(100) under amorphous Al₂O₃; in charge 0, 3.5 Å into the amorphous Al₂O₃ from interface 1, orthorhombic HfO₂(100) under amorphous Al₂O₃ (started beside O253), from the valence edge of orthorhombic HfO₂", "note": "In HSE06 these two charges are never the lowest together.", "HSE06": 5.76, "HISS": 6.49, "TASK": 5.3, "r²SCAN": 4.82}, {"member": "50%: interstitial H, in charge +1, 1.4 Å into the amorphous Al₂O₃ from interface 1, orthorhombic Hf₀.₅Zr₀.₅O₂(100) under amorphous Al₂O₃; in charge 0, 3.5 Å into the amorphous Al₂O₃ from interface 1, orthorhombic Hf₀.₅Zr₀.₅O₂(100) under amorphous Al₂O₃ (started beside O253), from the valence edge of orthorhombic Hf₀.₅Zr₀.₅O₂", "note": "In HSE06 these two charges are never the lowest together.", "HSE06": 5.78, "HISS": 6.5, "TASK": 5.29, "r²SCAN": 4.79}], "agreement": {"margin": 0.05, "HISS against HSE06": {"on_each_member's_sign": {"agree": 2, "disagree": 0}, "on_each_pair's_order": {"agree": 0, "disagree": 0, "too_close_to_tell": 1}, "mean_difference": 0.725, "mean_absolute_difference_as_percent_of_the_mean_size": 12.6, "mean_absolute_difference_in_changes_between_members_as_percent_of_their_mean_size": null}, "TASK against HSE06": {"on_each_member's_sign": {"agree": 2, "disagree": 0}, "on_each_pair's_order": {"agree": 0, "disagree": 0, "too_close_to_tell": 1}, "mean_difference": -0.475, "mean_absolute_difference_as_percent_of_the_mean_size": 8.2, "mean_absolute_difference_in_changes_between_members_as_percent_of_their_mean_size": null}, "r²SCAN against HSE06": {"on_each_member's_sign": {"agree": 2, "disagree": 0}, "on_each_pair's_order": {"agree": 0, "disagree": 0, "too_close_to_tell": 1}, "mean_difference": -0.965, "mean_absolute_difference_as_percent_of_the_mean_size": 16.7, "mean_absolute_difference_in_changes_between_members_as_percent_of_their_mean_size": null}}}, {"quantity": "the level +1/−1, in eV over the valence edge that each member names", "methods_and_checks": ["Plane-wave PAW DFT, with waves that fade out about a cutoff of 510 eV and end at 561, the one k-point (¼, ¼, ¼) and 0.01 eV of Gaussian smearing. The meta-GGA r²SCAN and the screened hybrid HSE06 each relaxed all the atoms, at a fixed lattice. Each cell is a periodic stack of 200 to 350 atoms or so, and a charge's images are corrected for in a model of layered dielectrics. Each charge has the lowest form that a search found near that site with the charge kept at the defect. Where a level lies outside the stack's gap, one of its charges is only metastable, and may lie several eV over a form that gives its carrier to the bands. A layer's band edges are calculated apart, in the same functional on a k-mesh, and lined up by the potential at its inner atoms. They are the bulk material's, and lack a thin layer's confinement, though a monolayer's are those of the lone sheet. A crystal's have r²SCAN's shift from spin–orbit coupling, which nothing else has, and a glass's lie in the tails of its bands. Against 10 measured levels of dangling bonds at Si and SiC under SiO₂, HSE06 was 0.58 eV off on average (28% of the gap). That failed our check, as it did no better between like cases than predicting no change. On Si its +1/0 levels were on average 0.31 eV too low (28%), and its 0/−1 levels 0.13 eV too high (12%). On SiC those of a C adatom over a second-layer C, which may not be the measured centre, were 2.01 eV too high (62%). Against 46 measured levels of main-group defects in bulk crystals, placed in the middle of such stacks' channels, HSE06 gave a value for 43, and was 0.13 eV off on average (7% of the gap). That missed our marks, but beat predicting no change between like cases. Against 24 measured levels of transition metals placed likewise, HSE06 was 0.18 eV off on average (13% of the gap). That passed our check. Against 9 measured levels in insulators, which are less surely assigned, HSE06 gave a value for 7, and was 0.54 eV off on average (8% of the insulator's calculated gap), mostly too low. That missed our marks, but beat predicting no change between like cases. Against 36 measured valence offsets at insulators, HSE06 was 0.73 eV off on average (36% of their size), mostly too low. That missed our marks, but beat predicting no change between like cases. HSE06's isotropic hyperfine couplings were a median of 22% from 9 measured ones. That missed our marks, but beat predicting no change between like cases."], "members": [{"member": "0%: interstitial H, in charge +1, 1.4 Å into the amorphous Al₂O₃ from interface 1, orthorhombic HfO₂(100) under amorphous Al₂O₃; in charge −1, 3.0 Å into the amorphous Al₂O₃ from interface 1, orthorhombic HfO₂(100) under amorphous Al₂O₃ (started beside O253), from the valence edge of orthorhombic HfO₂", "HSE06": 4.11, "HISS": 4.77, "TASK": 3.48, "r²SCAN": 3.26}, {"member": "50%: interstitial H, in charge +1, 1.4 Å into the amorphous Al₂O₃ from interface 1, orthorhombic Hf₀.₅Zr₀.₅O₂(100) under amorphous Al₂O₃; in charge −1, 3.0 Å into the amorphous Al₂O₃ from interface 1, orthorhombic Hf₀.₅Zr₀.₅O₂(100) under amorphous Al₂O₃ (started beside O253), from the valence edge of orthorhombic Hf₀.₅Zr₀.₅O₂", "HSE06": 4.14, "HISS": 4.81, "TASK": 3.51, "r²SCAN": 3.31}], "agreement": {"margin": 0.05, "HISS against HSE06": {"on_each_member's_sign": {"agree": 2, "disagree": 0}, "on_each_pair's_order": {"agree": 0, "disagree": 0, "too_close_to_tell": 1}, "mean_difference": 0.665, "mean_absolute_difference_as_percent_of_the_mean_size": 16.1, "mean_absolute_difference_in_changes_between_members_as_percent_of_their_mean_size": null}, "TASK against HSE06": {"on_each_member's_sign": {"agree": 2, "disagree": 0}, "on_each_pair's_order": {"agree": 0, "disagree": 0, "too_close_to_tell": 1}, "mean_difference": -0.63, "mean_absolute_difference_as_percent_of_the_mean_size": 15.3, "mean_absolute_difference_in_changes_between_members_as_percent_of_their_mean_size": null}, "r²SCAN against HSE06": {"on_each_member's_sign": {"agree": 2, "disagree": 0}, "on_each_pair's_order": {"agree": 0, "disagree": 0, "too_close_to_tell": 1}, "mean_difference": -0.84, "mean_absolute_difference_as_percent_of_the_mean_size": 20.4, "mean_absolute_difference_in_changes_between_members_as_percent_of_their_mean_size": null}}}, {"quantity": "the level 0/−1, in eV over the valence edge that each member names", "methods_and_checks": ["Plane-wave PAW DFT, with waves that fade out about a cutoff of 510 eV and end at 561, the one k-point (¼, ¼, ¼) and 0.01 eV of Gaussian smearing. The meta-GGA r²SCAN and the screened hybrid HSE06 each relaxed all the atoms, at a fixed lattice. Each cell is a periodic stack of 200 to 350 atoms or so, and a charge's images are corrected for in a model of layered dielectrics. Each charge has the lowest form that a search found near that site with the charge kept at the defect. Where a level lies outside the stack's gap, one of its charges is only metastable, and may lie several eV over a form that gives its carrier to the bands. A layer's band edges are calculated apart, in the same functional on a k-mesh, and lined up by the potential at its inner atoms. They are the bulk material's, and lack a thin layer's confinement, though a monolayer's are those of the lone sheet. A crystal's have r²SCAN's shift from spin–orbit coupling, which nothing else has, and a glass's lie in the tails of its bands. Against 10 measured levels of dangling bonds at Si and SiC under SiO₂, HSE06 was 0.58 eV off on average (28% of the gap). That failed our check, as it did no better between like cases than predicting no change. On Si its +1/0 levels were on average 0.31 eV too low (28%), and its 0/−1 levels 0.13 eV too high (12%). On SiC those of a C adatom over a second-layer C, which may not be the measured centre, were 2.01 eV too high (62%). Against 46 measured levels of main-group defects in bulk crystals, placed in the middle of such stacks' channels, HSE06 gave a value for 43, and was 0.13 eV off on average (7% of the gap). That missed our marks, but beat predicting no change between like cases. Against 24 measured levels of transition metals placed likewise, HSE06 was 0.18 eV off on average (13% of the gap). That passed our check. Against 9 measured levels in insulators, which are less surely assigned, HSE06 gave a value for 7, and was 0.54 eV off on average (8% of the insulator's calculated gap), mostly too low. That missed our marks, but beat predicting no change between like cases. Against 36 measured valence offsets at insulators, HSE06 was 0.73 eV off on average (36% of their size), mostly too low. That missed our marks, but beat predicting no change between like cases. HSE06's isotropic hyperfine couplings were a median of 22% from 9 measured ones. That missed our marks, but beat predicting no change between like cases."], "members": [{"member": "0%: interstitial H, in charge 0, 3.5 Å into the amorphous Al₂O₃ from interface 1, orthorhombic HfO₂(100) under amorphous Al₂O₃; in charge −1, 3.0 Å into the amorphous Al₂O₃ from interface 1, orthorhombic HfO₂(100) under amorphous Al₂O₃ (started beside O253), from the valence edge of orthorhombic HfO₂", "note": "In HSE06 these two charges are never the lowest together.", "HSE06": 2.46, "HISS": 3.06, "TASK": 1.67, "r²SCAN": 1.7}, {"member": "50%: interstitial H, in charge 0, 3.5 Å into the amorphous Al₂O₃ from interface 1, orthorhombic Hf₀.₅Zr₀.₅O₂(100) under amorphous Al₂O₃; in charge −1, 3.0 Å into the amorphous Al₂O₃ from interface 1, orthorhombic Hf₀.₅Zr₀.₅O₂(100) under amorphous Al₂O₃ (started beside O253), from the valence edge of orthorhombic Hf₀.₅Zr₀.₅O₂", "note": "In HSE06 these two charges are never the lowest together.", "HSE06": 2.5, "HISS": 3.11, "TASK": 1.72, "r²SCAN": 1.83}], "agreement": {"margin": 0.05, "HISS against HSE06": {"on_each_member's_sign": {"agree": 2, "disagree": 0}, "on_each_pair's_order": {"agree": 0, "disagree": 0, "too_close_to_tell": 1}, "mean_difference": 0.605, "mean_absolute_difference_as_percent_of_the_mean_size": 24.4, "mean_absolute_difference_in_changes_between_members_as_percent_of_their_mean_size": null}, "TASK against HSE06": {"on_each_member's_sign": {"agree": 2, "disagree": 0}, "on_each_pair's_order": {"agree": 0, "disagree": 0, "too_close_to_tell": 1}, "mean_difference": -0.785, "mean_absolute_difference_as_percent_of_the_mean_size": 31.7, "mean_absolute_difference_in_changes_between_members_as_percent_of_their_mean_size": null}, "r²SCAN against HSE06": {"on_each_member's_sign": {"agree": 2, "disagree": 0}, "on_each_pair's_order": {"agree": 0, "disagree": 0, "too_close_to_tell": 1}, "mean_difference": -0.715, "mean_absolute_difference_as_percent_of_the_mean_size": 28.8, "mean_absolute_difference_in_changes_between_members_as_percent_of_their_mean_size": null}}}]}